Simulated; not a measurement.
{"formula": "SnTa(PO4)3", "space_group": "R3c", "property": "Pockels effect", "method": {"name": "r²SCAN perturbation theory for χ⁽²⁾, the Raman tensors, the Born charges and the vibrations at Γ, in a clamped cell at 0 K and at low optical frequency", "program": "The DFT code, with our own scripts for combining those by Veithen, Gonze and Ghosez's formula", "known_error": "In our tests of χ⁽²⁾, from which the electrons' part follows, on 17 crystals with gaps over 1.5 eV in r²SCAN, a main entry was typically 15% from the one measured with infrared light and at worst 3 times it, in NaNO₂, and small entries were far rougher."}, "notes": ["The electrons' response keeps r²SCAN's own gap, which is about 4.4 eV on its k-mesh, though a mesh can miss the band edges. The electrons' part of r doesn't rest on the vibrations, and is given for its own best directions.", "Where a cation has a lone pair, as Pb, Bi and Sn can, r²SCAN can greatly overstate the polar distortion, as it did in PbTiO₃ and Sn₂P₂S₆.", "The values leave out spin–orbit coupling.", "The remaining notes are on the crystal's structure and ground state.", "In a wide-gap oxide of Ti, V, Nb, Ta, Mo or W, the gap in r²SCAN is typically 0 to 15% below the measured edge of absorption, by our tests."], "structure": {"cell": {"a": 8.667, "c": 22.494}, "sites": [["Sn", "6a", 0, 0, -0.0002], ["Ta", "6a", 0, 0, 0.212], ["P", "18b", 0.002, 0.2861, 0.1046], ["O", "18b", 0.0377, 0.2012, 0.7609], ["O", "18b", 0.0401, 0.2094, 0.0498], ["O", "18b", 0.1566, 0.4716, 0.1138], ["O", "18b", 0.1674, 0.4683, 0.826]], "relaxed_in": "r²SCAN", "starting_structure": "a calculated one from the Materials Project"}, "values": {"largest_r_pm_per_V": null, "largest_n3r_pm_per_V": null, "largest_n3r_over_the_permittivity_along_the_field_pm_per_V": null, "largest_electrons_part_pm_per_V": 0.94, "refractive_indices_for_light_polarised": {"across c": 1.696, "along c": 1.674}}, "ground_state": {"method": "r²SCAN", "program": "dft", "energy_above_hull_meV_per_atom": 0, "magnetic_order": "none"}, "notes_on_the_results": {"notes": ["No r is given. A vibration at Γ is imaginary, at 48i cm⁻¹, so in r²SCAN the crystal would distort, unless zero-point motion or heat holds it. The ions' response is given only at a minimum. That vibration's kinetic energy is 96% O. Moving the atoms along the vibration at 48i cm⁻¹ would lower the space group to R3."]}, "run_times": {"this_property": ["r²SCAN DFPT Raman tensors and χ⁽²⁾ with their ground state (34 atoms, 2×2×2 k-mesh, further k-points of its own for the field's response): 85 s on 16 vCPUs (Intel Xeon).", "r²SCAN DFPT Γ-point phonons, permittivity and Born charges with their ground state (34 atoms, 25 k-points, further k-points of its own for the field's response): 1.9 min on 16 vCPUs (Intel Xeon).", "Together these used 53 vCPU-minutes."]}}